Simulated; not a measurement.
{"step": "Ni(dmap)2* → Ni(CH3N(CH3)CHCH(CH3)O)(dmap)* + H*", "covered_by": "H*, 4 in the cell, or 2.6 a nm²", "abbreviations": {"dmap": "1-dimethylamino-2-propoxide, C5H12NO"}, "face": "NiSi(111)", "about": "Part of a network of reactions for the thermal atomic layer deposition of NiSi on itself. The slab was cut from the crystal at rev-vdW-DF2's lattice (a = 5.156, b = 3.364, c = 5.600 Å), and is 8.2 Å thick, with its lowest 57% of atoms held and Ni and Si outermost. In rev-vdW-DF2 it had the lowest surface energy, by only 1 to 3%, of 39 endings of 9 low-index faces that aren't polar, each in its smallest cell, at chemical potentials midway between those of the film's equilibria with its two neighbouring solids. In rev-vdW-DF2's tests of this slab with Cl, CO and an adatom, a finer k-mesh than the energies' moved an energy of adsorption by up to 0.01 eV (0.8%), a wider cell (where the site was the same) by 0.009 eV (0.7%), and more held layers by 0.03 eV (2.3%), where the percentages are of those energies' mean size.", "method": "Plane-wave PAW DFT in our DFT code. rev-vdW-DF2 made the structures and vibrations, from starts that learned potentials proposed, and r²SCAN+rVV10, optB88-vdW and RPBE are single points on those structures. optB88-vdW is close kin to rev-vdW-DF2, so their agreement shows little. RPBE has no dispersion, so it binds large fragments too weakly, to the slab and to each other. A star marks what is adsorbed. Energies are electronic, with no zero-point energy unless they say so. PET-MAD ran with D3 dispersion. The slab is Ni56Si64, with its lowest 68 atoms held, in a cell of 1.54 nm² by 25 Å, with a dipole correction. Its k-mesh is 2×2 shifted for structures and 3×3 shifted for energies, which are extrapolated from a Gaussian smearing of 0.2 eV. Each energy had a search for lower electronic states. rev-vdW-DF2's also tested for a magnet, and the other methods have spin only where it found one. In a bond or a structure the slab's atoms are marked (s) and the layer's (l), and z is from the slab's highest atom under the layer alone. Atoms count as bonded within 1.22 times the sum of their covalent radii plus 0.1 Å, and hollows of different stacking aren't told apart. Wavenumbers are with the slab held still, so by the reduced mass the stretch of a bond to one of its atoms is too low, by up to about half where that atom is much the lighter. The layer is held still too, so the stretch of a heavy atom's bond to one of its light atoms can be several times too low. The layer's copies are spectators, and whatever the equation names is added to them. Every structure has that same count, which stay whole on the slab but are arranged anew, and its energy is taken against the layer alone, as its own search arranged it, which needn't be the lowest way. What is added can squeeze the spectators into the rest of a small cell, which can cost more than on a wide face at this coverage. Only a metal atom that is added, bare or in a complex, may bond to spectators, and not if one of its ligands is their like. Any other bond to one counts as another species, and so as another step. Whether such a layer would form, or last at a process's temperature, isn't tested here. Each reactant and product is at its lowest found, in a cell of its own with the whole layer. But Ni(dmap)2* was sought by landing the free molecule, so a lower form may lie behind a barrier. A path may pass through such a form, and the values still count from the given one.", "the_layer_alone_in_rev-vdW-DF2": {"copies_by_their_bonds": {"H to 1 Si": 4}}, "search": "The learned potential PET-MAD began 18 scans and 40 guesses with the bonds half made, tried tops in 80 further arrangements of the spectators, and refined the lowest. A further search put DFT's top on the clean face among the spectators. Another search began from a low pose of Ni(dmap)2* that DFT had relaxed. DFT tried only the lowest few paths, and a lower one may exist. Moves between sites, of the spectators too, are taken to be faster than the step.", "known_errors": ["Against 15 barriers of small molecules on Ru, Rh, Ir and NiAl, derived from measurements (three are those of functionals that match molecular beams, one of them RPBE), the mean absolute error was 0.41 eV (46% of the mean size) in rev-vdW-DF2, 0.50 (55%) in r²SCAN+rVV10, 0.35 (39%) in optB88-vdW and 0.16 (18%) in RPBE. On average rev-vdW-DF2 put the 7 from the gas 0.56 eV (77%) too low, the 5 splittings on the surface 0.29 eV (31%) too low and the 3 recombinations 0.28 eV (22%) too high. In rev-vdW-DF2, 29 differences between them of over 0.2 eV (0.87 on average) were 58% off, and 86% had the right sign. So rev-vdW-DF2 missed our pass mark (0.2 eV and 25%, with differences under 50% off and 85% right in sign). RPBE met it. Trends between faces are barely tested. No measured case had a halogen, a precursor or a large ligand, or was on Mo or a silicide.", "In all 26 whole reactions that were checked against tabulated enthalpies (of metal halides, carbonyls and RuO₄), all four methods put the way from the gaseous precursor to the film too far uphill, by a mean 1.6 to 1.9 eV a molecule (47% to 57% of the mean size). Their spread doesn't show this error, and how it's shared among the steps is unknown.", "That check is of clean faces. Among spectators only two values were checked, water's binding among O on Ru and CO's barrier to burning among O on Rh (with 0.44 of a layer, against the measured 0.5), and the mean absolute error was 0.18 eV (20% of the mean size) in rev-vdW-DF2, 0.33 (37%) in r²SCAN+rVV10, 0.18 (21%) in optB88-vdW and 0.27 (30%) in RPBE. These are too few for a pass.", "A lower arrangement may exist. A fragment that is no step's reactant has seldom had such a start.", "Of 161 random states and tops on covered faces, a search twice as long from another seed found one lower by over 0.1 eV for 29 (18%), by 1.12 eV at most, and only a higher one for 25. It found one for 1 of the 2 that had none.", "In 14 random cases with no spin in the narrower cells, VASP's r²SCAN+rVV10 gave the saddles' heights over their two ends within 0.008 eV of this program's on average (1.0% of their mean size), and 0.04 eV at worst."], "outcome": "The top is a saddle that was converged on DFT's forces, with a negative curvature along its mode. DFT relaxations from its two sides gave the structures before and after it. Those could stop at 0.05 eV/Å, so either may be a shelf and no true minimum.", "top_above_the_reactants_eV": {"covered": {"rev-vdW-DF2": 2.11, "r²SCAN+rVV10": 2.21, "optB88-vdW": 2.16, "RPBE": 2.29, "range": "0.18 eV, 8% of their mean size (0.10 eV without RPBE)"}, "clean": {"rev-vdW-DF2": 2.13, "r²SCAN+rVV10": 2.24, "optB88-vdW": 2.23, "RPBE": 2.57}}, "top_above_the_free_molecule_eV": {"covered": {"rev-vdW-DF2": -1.88, "r²SCAN+rVV10": -2.07, "optB88-vdW": -1.98, "RPBE": 0.41, "range": "2.48 eV, 156% of their mean size (0.19 eV without RPBE)", "signs": "differ, but only by RPBE's"}, "clean": {"rev-vdW-DF2": -2.58, "r²SCAN+rVV10": -2.83, "optB88-vdW": -2.64, "RPBE": -0.16}}, "rise_of_the_top_from_the_clean_face_eV": {"rev-vdW-DF2": 0.7, "r²SCAN+rVV10": 0.75, "optB88-vdW": 0.66, "RPBE": 0.57, "range": "0.18 eV, 27% of their mean size (0.09 eV without RPBE)", "signs": "agree"}, "entrance": "PET-MAD pressed the molecule through the layer onto the slab and lifted it off in several ways, and DFT relaxed only the highest point of the lowest one or two, with the height of its centre held and springs that keep its bonds from stretching far, which can raise it. A point whose layer then moved by over 0.8 Å is passed over, so the easiest way in may be lower. It lay 3.0 Å from the slab, and at -0.50 eV against the free molecule in rev-vdW-DF2. So no clear barrier over the gas was seen, but the potential may hide one further in.", "rates": {"about": "By transition-state theory, at kT/h over the highest in free energy of the top and the two sides, with no tunnelling, diffusion or count of equivalent paths. Where two fragments meet, a constant is per site, and is to be multiplied by both coverages. The adsorbate's atoms vibrate harmonically on a rigid slab, with imaginary modes and those under 50 cm⁻¹ raised to that, which understates the entropy of what is loosely bound. They leave out the layer's own vibrations and the entropy of its arrangements. The products apart have no energy here, so no rise to them is counted.", "°C": [200, 300, 400], "forward": {"rev-vdW-DF2_zero_point_change_to_the_top_eV": -0.24, "rev-vdW-DF2_prefactor_over_the_top_at_300_°C_per_s": "2.8e+13", "log10_rate_constant_per_s": {"rev-vdW-DF2": [-6.6, -3.0, -0.4], "r²SCAN+rVV10": [-7.6, -3.8, -1.1], "optB88-vdW": [-7.1, -3.4, -0.8], "RPBE": [-8.5, -4.6, -1.8], "range": [1.9, 1.6, 1.4], "range_without_RPBE": [1.0, 0.8, 0.7]}}, "from_the_gas": {"about": "Of an ideal gas that is trapped at every collision, and then either leaves or takes this step, on 15 sites a nm². It assumes a free way to where the path begins, which may be a ready hole in the layer, so the real chance may be orders of magnitude lower.", "collisions_per_site_and_s_at_10_Pa": [5000.0, 4500.0, 4200.0], "log10_chance_per_collision_if_the_way_in_is_free": {"rev-vdW-DF2": [0.0, 0.0, 0.0], "r²SCAN+rVV10": [0.0, 0.0, 0.0], "optB88-vdW": [0.0, 0.0, 0.0], "RPBE": [-7.0, -6.4, -5.9], "range": [7.0, 6.4, 5.9], "range_without_RPBE": [0.0, 0.0, 0.0]}}}, "in_rev-vdW-DF2": {"apart": {"Ni(dmap)2*": "Ni to 2 Ni and 3 Si; O to 1 Si (×2)", "H*": "H to 1 Si"}, "along_the_path": {"before": {"eV_against_the_top_on_the_structures_mesh": -2.09, "parting_C28–H30_Å": 1.1, "bonded": "Ni to 2 Ni and 3 Si; O to 1 Si (×2)"}, "top": {"eV_against_the_top_on_the_structures_mesh": 0.0, "parting_C28–H30_Å": 2.07, "bonded": "Ni to 2 Ni and 3 Si; O to 1 Si (×2); H to 1 Si"}, "after": {"eV_against_the_top_on_the_structures_mesh": -0.38, "parting_C28–H30_Å": 2.64, "bonded": "Ni to 2 Ni and 3 Si; O to 1 Si (×2); H to 1 Ni and 1 Si"}}, "at_the_top": {"bonds_to_the_slab_Å": {"Ni1–Si(s)": [2.14, 2.21, 2.56], "Ni1–Ni(s)": [2.68, 2.7], "O8–Si(s)": [1.7], "O27–Si(s)": [1.67], "H30–Si(s)": [1.67]}, "own_bonds_Å": {"C2–C6": 1.52, "Ni1–O8": 2.19, "C6–O8": 1.46, "C6–C9": 1.53, "C9–N12": 1.46, "N12–C13": 1.46, "N12–C17": 1.46, "C21–C25": 1.53, "C25–O27": 1.44, "C25–C28": 1.5, "Ni1–N31": 2.15, "C28–N31": 1.42, "N31–C32": 1.49, "N31–C36": 1.49}, "bader_charge_e": -2.07, "bader_charges_e": {"Ni1": -0.12, "C2": 0.03, "C6": 0.46, "O8": -1.33, "C9": 0.34, "N12": -0.95, "C13": 0.34, "C17": 0.32, "C21": 0.03, "C25": 0.5, "O27": -1.32, "C28": 0.26, "N31": -0.98, "C32": 0.28, "C36": 0.29}, "work_function_eV": {"the_layer_alone": 4.91, "with_it": 3.61}, "wavenumbers_cm-1": "642i 40 45 50 72 77 85 101 112 118 130 141 152 169 175 202 205 209 217 226 243 260 261 268 289 300 303 331 336 364 381 398 408 437 463 470 491 495 602 615 648 700 821 829 854 871 896 907 930 981 993 1028 1032 1038 1042 1060 1073 1076 1085 1098 1109 1135 1135 1158 1181 1214 1248 1252 1264 1269 1296 1300 1323 1341 1351 1361 1369 1382 1389 1405 1411 1422 1423 1427 1427 1429 1431 1435 1435 1438 1440 1449 1450 1454 2792 2798 2816 2851 2904 2920 2925 2943 2945 2960 2962 2997 3000 3003 3007 3009 3015 3023 3023 3036 3037 3062 3069", "to_the_nearest_spectators_Å": ["H7–H(l) 2.33", "H16–H(l) 2.46", "H38–H(l) 2.97"], "structure_Å": "Ni1 0.00 0.00 0.99; C2 2.67 1.60 3.59; H3 3.48 1.80 4.31; H4 2.54 2.48 2.96; H5 1.75 1.43 4.16; C6 3.04 0.40 2.73; H7 4.01 0.58 2.25; O8 2.06 0.28 1.66; C9 3.11 -0.93 3.50; H10 3.48 -0.73 4.53; H11 2.08 -1.32 3.60; N12 3.92 -1.93 2.83; C13 3.53 -3.29 3.17; H14 2.48 -3.46 2.86; H15 3.62 -3.50 4.26; H16 4.16 -4.00 2.62; C17 5.34 -1.71 3.09; H18 5.58 -1.82 4.17; H19 5.65 -0.71 2.75; H20 5.94 -2.45 2.53; C21 -3.24 -2.61 3.84; H22 -3.33 -3.71 3.85; H23 -2.53 -2.31 4.62; H24 -4.22 -2.17 4.07; C25 -2.80 -2.16 2.44; H26 -1.82 -2.62 2.19; O27 -3.80 -2.69 1.55; C28 -2.70 -0.67 2.28; H29 -3.62 -0.08 2.39; H30 -3.05 -0.61 0.24; N31 -1.49 0.01 2.54; C32 -0.63 -0.61 3.59; H33 -1.16 -0.61 4.56; H34 -0.36 -1.63 3.31; H35 0.28 -0.01 3.68; C36 -1.75 1.43 2.91; H37 -0.80 1.97 3.00; H38 -2.35 1.90 2.11; H39 -2.31 1.46 3.86; Ni(s) 0.70 0.15 -1.62; Si(s) -0.51 1.71 -0.32; Si(s) -0.90 -1.23 -0.52; Ni(s) 1.11 -2.10 -0.26; Si(s) 2.37 -0.11 0.03; Si(s) -3.50 -3.23 -0.01; Si(s) -3.71 0.67 -0.59; H(l) 4.62 2.56 1.20; H(l) 3.22 -5.95 1.47; H(l) -4.95 3.19 1.51"}}, "notes": ["Past the top further bonds part, to give Ni(dmap)* + CH3N(CH3)CHCH(CH3)O* + H*, so the path doesn't end at the equation's products."], "notes_on_the_results": {"doubts": ["In rev-vdW-DF2 1 of 6 starts of Ni(dmap)2* on the clean face didn't stay as they were. The lowest of those became Ni(dmap)* + dmap*, 0.53 eV above the given state, which may be short-lived."]}, "run_times": ["a search for a fragment's layers with the learned potential PET-MAD (157 atoms): 5,716 s on 16 vCPUs (Intel Xeon).", "anneals by molecular dynamics, and relaxations with a learned potential, and not DFT (124 atoms): 100 s on one shared H100.", "relaxations with a learned potential, and not DFT (124 atoms): 1 s on one shared H100.", "rev-vdW-DF2 relaxation of a slab in our DFT code, 4 runs (124 atoms): 77 to 171 s each on 16 vCPUs (AMD EPYC, Intel Xeon).", "rev-vdW-DF2 single point on a slab in our DFT code, with a search for lower electronic states, 4 runs (124 to 163 atoms): 44 to 907 s each on 16 vCPUs (AMD EPYC, Intel Xeon).", "a search for a fragment's poses with the learned potential PET-MAD (159 atoms): 4,550 s on 16 vCPUs (Intel Xeon).", "a search for a step's saddles with the learned potential PET-MAD, 4 runs (159 to 163 atoms): 983 to 6,044 s each on 16 vCPUs (AMD EPYC, Intel Xeon).", "a search for a fragment's poses among spectators with the learned potential PET-MAD (163 atoms): 1,862 s on 16 vCPUs (Intel Xeon).", "rev-vdW-DF2 search for a saddle and its ends in our DFT code, with the learned potential PET-MAD choosing the steps, 2 runs (163 atoms): 2,238 to 2,739 s each on 16 vCPUs (AMD EPYC, Intel Xeon).", "r²SCAN+rVV10 single point on a slab in our DFT code, with a search for lower electronic states, 2 runs (124 to 163 atoms): 222 to 347 s each on 16 vCPUs (AMD EPYC).", "optB88-vdW single point on a slab in our DFT code, with a search for lower electronic states, 2 runs (124 to 163 atoms): 89 to 170 s each on 16 vCPUs (AMD EPYC, Intel Xeon).", "RPBE single point on a slab in our DFT code, with a search for lower electronic states, 2 runs (124 to 163 atoms): 52 to 67 s each on 16 vCPUs (AMD EPYC).", "rev-vdW-DF2 force constants of an adsorbate by finite differences in our DFT code, 7 runs (163 atoms): 772 to 2,361 s each on 16 vCPUs (AMD EPYC, Intel Xeon)."]}